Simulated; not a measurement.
{"formula": "FeO", "space_group": "P2_1/m", "property": "sound speeds, the Debye temperature, and rough estimates of the thermal conductivity", "method": {"name": "Christoffel's equation for sound, starting from the crystal as relaxed in revPBE", "program": "dft", "in_general": "The elastic constants, from strained cells in the ground state's own method, give the speeds and the Debye temperature. Cahill's model gives the conductivity of a glass, and Slack's formula a rough one for the crystal, with no scattering calculated and the anharmonicity guessed from Poisson's ratio. In our test on 51 measured crystals, with r²SCAN's elastic constants, Slack's was typically off by a factor of 2.6, either way. The ground state's own program gives the stresses. Our own scripts fit the elastic constants to them, and apply the published formulas.", "caveats": ["The ground state's runs didn't search the filling of the open d or f shell, so a state of lower energy, perhaps with a gap, may have been missed.", "Real wüstite lacks some of its Fe. This is ideal FeO, starting from the slightly rhombohedral cell that was measured at 10 K."]}, "values": {"longitudinal_sound_speed_of_a_polycrystal_in_km/s": null, "shear_sound_speed_of_a_polycrystal_in_km/s": null, "Debye_mean_of_the_sound_speeds_in_km/s": null, "highest_sound_speed_in_any_direction_in_km/s": null, "lowest_sound_speed_in_any_direction_in_km/s": null, "acoustic_impedance_of_a_polycrystal_in_MRayl": null, "Debye_temperature_from_the_elastic_constants_in_K": null, "least_lattice_thermal_conductivity_at_300_K_by_Cahill's_model_in_W/(m_K)": null, "lattice_thermal_conductivity_at_300_K_by_Slack's_formula_in_W/(m_K)": null}, "structure": {"cell": {"a": 3.052, "b": 2.98, "c": 4.436, "beta": 95.63}, "sites": [["Fe", "2e", 0.2029, 0.25, 0.2139], ["O", "2e", 0.2814, 0.25, 0.7269]], "relaxed_in": "revPBE", "starting_structure": "a measured one from the Crystallography Open Database"}, "notes_on_the_results": {"notes": ["Sound, from the elastic constants by the DFT code's revPBE: not settled. A strained cell lies 2.6 meV per atom lower than it would if its stress were linear in the strain, so the stresses give no reliable elastic constants. That can happen where a strain lets an open shell's orbitals or spins settle into another state, or where the crystal is near an instability."]}, "run_times": {"this_calculation": ["revPBE relaxation in a fixed cell for the elastic constants, 9 runs (8 atoms, 3,696 k-points, spin-polarised): from 44 s (2 steps) to 8.4 min (9 steps) on 16 vCPUs, summing to 35 min.", "revPBE single point for the elastic constants (8 atoms, 3,696 k-points, spin-polarised): 50 s on 16 vCPUs (Intel Xeon).", "Together these used 9.4 vCPU-hours."]}}